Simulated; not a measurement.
{"material": "amorphous Hf₅₇Al₄₃ oxynitride with 11% N", "family": "amorphous high-κ oxides", "design": {"base": "Hf", "second": "Al", "second_percent": 43, "third": null, "third_percent": 0, "fourth": null, "fourth_percent": 0, "nitrogen": 11}, "nominal_atomic_percent": {"Al": 15.97, "Hf": 21.17, "N": 6.91, "O": 55.94}, "method": "One cell of this glass, which learned potentials quenched from the melt and DFT then relaxed. One cell's values scatter about the glass's. Springs kept the hot anions from pairing. So fast a quench leaves more disorder than a real glass has, and the composition may really crystallise or unmix. VASP then calculated the cells in r²SCAN+rVV10 at one k-point, without spin. A cell counts as relaxed if no force is over 0.15 eV/Å. A learned potential proposes how the ions follow a strain or a field, and directions in which it slides are pinned. That can leave one cell's modulus a fifth too high. The moduli are Voigt's averages, an upper bound. Neighbours are counted within 1.32 times the cation's usual distance to its three nearest anions, and their means are over the cations. The mean bond length averages each kind of bond's median. The formation energy is from the elements' crystals and molecules, whose runs had their own cutoff and k-meshes, with no correction. The electrons' responses are plain r²SCAN's. The spectrum is of independent electrons on a finer mesh, with the empty bands raised by HSE06's shift. Tauc's line is fitted where α is 30,000 to 200,000 per cm, and no gap is given where it ends well below the cells' lowest transitions. The index is at 633 nm, from ε∞ in a finite field, with that spectrum's dispersion.", "check_against_measurements": {"summary": "Against measurements on dense films and bulk glasses of oxides and oxynitrides, this method's mean error, and its root-mean-square error in a change, were: density 1% low and 5% (45 cases); Young's modulus 18% low and 21% (29 cases); index 1% high and 3% (34 cases); dielectric constant κ 3% low and 37% (76 cases); Tauc gap 13% low and 23% (31 cases, and 1 with no value). Over amorphous materials of all sorts, they were 1% high and 2% for 50 bond lengths, and 1% high and 13% for 53 coordination numbers. No formation energy or thermal conductivity was compared.", "properties": {"density": {"bar": "met", "least_change_taken_as_resolved": "12%"}, "Young's modulus": {"bar": "missed, with an error in a change of 21% (23% among films), against a bar of 11% and 64% for predicting no change", "least_change_taken_as_resolved": "26%"}, "refractive index": {"bar": "missed, with an error in a change of 4.1% among films, against a bar of 3.5% and 19% for predicting no change", "least_change_taken_as_resolved": "7%"}, "dielectric constant κ": {"bar": "missed, with an error in a change of 37% (45% among films), against a bar of 15% and 90% for predicting no change", "least_change_taken_as_resolved": "57%"}, "Tauc gap": {"bar": "missed, with an error in a change of 23%, against a bar of 9% and 39% for predicting no change", "least_change_taken_as_resolved": "26%"}, "mean bond length": {"bar": "missed, with an error in a change of 2.7% among films, against a bar of 2% and 22% for predicting no change", "least_change_taken_as_resolved": "4%"}, "mean coordination number": {"bar": "missed, with an error in a change of 13% (15% among films), against a bar of 10% and 69% for predicting no change", "least_change_taken_as_resolved": "17%"}}}, "atoms_in_the_cell": {"Al": 15, "Hf": 21, "N": 7, "O": 54}, "density_g_per_cm3": 7.393, "youngs_modulus_gpa": 144.425, "mean_coordination": 5.556, "mean_bond_length_angstrom": 2.013, "formation_energy_ev_per_atom": -3.275, "static_dielectric_constant": 15.446, "refractive_index": 2.018, "tauc_gap_ev": 4.79, "bulk_modulus_gpa": 122.193, "shear_modulus_gpa": 55.42, "electronic_dielectric_constant": 3.949, "hse06_gap_between_levels_at_gamma_ev": 4.421, "failures": [], "structure_from_the_learned_potential": {"cubic_cell_side_angstrom": 10.479, "positions_angstrom": {"Al": [[0.205, 7.553, 9.88], [9.027, 9.107, 4.884], [1.876, 1.922, 7.709], [6.758, 8.295, 9.279], [3.428, 5.132, 2.74], [2.861, 0.88, 2.537], [8.809, 4.246, 2.597], [2.465, 4.886, 7.467], [5.454, 0.343, 0.501], [9.098, 9.598, 0.871], [5.031, 4.298, 8.545], [1.312, 3.599, 2.476], [0.156, 8.4, 7.377], [8.356, 0.86, 2.702], [3.589, 7.858, 8.043]], "Hf": [[8.293, 10.362, 8.159], [5.909, 8.151, 6.332], [0.055, 4.277, 5.636], [6.1, 2.733, 2.678], [7.772, 6.593, 3.92], [5.106, 0.853, 8.083], [3.006, 5.891, 10.366], [2.23, 9.981, 9.9], [10.343, 2.235, 0.148], [3.547, 8.338, 1.961], [3.125, 10.042, 6.002], [7.716, 3.057, 6.513], [7.217, 2.65, 9.759], [6.181, 5.887, 1.094], [0.456, 1.206, 4.911], [8.561, 5.514, 8.726], [0.223, 6.805, 2.324], [6.226, 9.35, 3.208], [2.347, 7.156, 4.994], [5.181, 4.747, 5.088], [3.293, 2.561, 10.466]], "N": [[3.797, 7.941, 6.168], [4.162, 6.381, 1.614], [5.133, 2.626, 9.324], [1.568, 1.645, 9.537], [9.962, 6.91, 8.329], [7.089, 1.512, 7.663], [7.29, 8.56, 4.794]], "O": [[1.354, 3.486, 7.137], [9.464, 0.162, 4.057], [3.009, 8.082, 10.31], [6.368, 3.109, 5.106], [8.391, 9.178, 9.833], [10.256, 3.687, 1.633], [0.627, 9.115, 8.993], [9.467, 9.566, 6.601], [6.169, 10.079, 9.375], [1.517, 5.656, 6.028], [4.97, 5.473, 9.861], [2.352, 0.576, 4.221], [7.98, 9.65, 2.164], [5.183, 10.142, 6.351], [4.248, 9.169, 3.712], [7.309, 6.695, 9.987], [1.303, 8.594, 6.024], [2.79, 4.183, 1.237], [1.001, 6.281, 0.413], [5.288, 7.702, 8.376], [4.226, 4.606, 6.92], [3.966, 0.573, 9.971], [1.555, 5.299, 3.077], [0.919, 3.016, 4.17], [3.112, 9.59, 8.077], [4.361, 3.707, 3.414], [6.489, 6.186, 5.582], [9.706, 0.756, 1.341], [9.003, 1.365, 9.397], [9.519, 2.382, 5.868], [6.586, 0.856, 3.429], [2.932, 4.114, 9.116], [6.691, 4.879, 3.155], [1.87, 7.846, 3.111], [2.436, 10.018, 1.467], [3.838, 5.985, 4.269], [5.27, 9.292, 1.31], [2.576, 6.457, 8.364], [8.836, 5.954, 2.014], [1.769, 2.031, 1.754], [4.406, 1.56, 1.782], [8.209, 2.629, 2.859], [6.632, 3.904, 0.895], [9.218, 4.896, 4.239], [6.606, 7.372, 2.495], [1.221, 0.682, 6.636], [6.847, 1.402, 0.859], [9.019, 3.867, 9.782], [8.993, 4.683, 6.898], [6.837, 4.279, 8.117], [3.495, 1.521, 7.07], [9.661, 7.645, 4.012], [10.303, 8.343, 0.998], [7.401, 8.579, 7.629]]}}, "structure_relaxed_by_dft": {"cubic_cell_side_angstrom": 10.474, "positions_angstrom": {"Al": [[0.204, 7.546, 9.874], [9.023, 9.105, 4.875], [1.873, 1.914, 7.684], [6.762, 8.295, 9.281], [3.429, 5.132, 2.742], [2.833, 0.9, 2.52], [8.757, 4.26, 2.583], [2.458, 4.885, 7.468], [5.444, 0.344, 0.501], [9.098, 9.599, 0.882], [5.046, 4.291, 8.541], [1.291, 3.604, 2.478], [0.161, 8.391, 7.356], [8.347, 0.861, 2.707], [3.585, 7.859, 8.049]], "Hf": [[8.304, 10.35, 8.162], [5.906, 8.141, 6.34], [0.059, 4.285, 5.618], [6.096, 2.724, 2.672], [7.766, 6.598, 3.929], [5.092, 0.84, 8.074], [3.006, 5.883, 10.363], [2.228, 9.979, 9.885], [10.352, 2.246, 0.158], [3.528, 8.344, 1.956], [3.138, 10.033, 5.976], [7.723, 3.043, 6.513], [7.234, 2.633, 9.759], [6.188, 5.89, 1.098], [0.453, 1.199, 4.909], [8.573, 5.508, 8.712], [0.214, 6.797, 2.319], [6.213, 9.347, 3.215], [2.348, 7.151, 4.984], [5.169, 4.738, 5.098], [3.29, 2.564, 10.452]], "N": [[3.801, 7.921, 6.179], [4.16, 6.389, 1.618], [5.131, 2.617, 9.313], [1.57, 1.631, 9.517], [9.966, 6.895, 8.311], [7.096, 1.499, 7.669], [7.288, 8.556, 4.799]], "O": [[1.36, 3.482, 7.113], [9.447, 0.167, 4.058], [2.992, 8.076, 10.308], [6.37, 3.114, 5.11], [8.392, 9.162, 9.841], [10.224, 3.7, 1.644], [0.63, 9.103, 8.967], [9.463, 9.559, 6.587], [6.178, 10.085, 9.382], [1.524, 5.657, 6.026], [4.974, 5.444, 9.87], [2.344, 0.586, 4.203], [7.966, 9.642, 2.166], [5.195, 10.13, 6.336], [4.228, 9.139, 3.74], [7.306, 6.691, 9.982], [1.318, 8.596, 6.011], [2.79, 4.184, 1.249], [0.995, 6.266, 0.409], [5.281, 7.715, 8.394], [4.225, 4.611, 6.93], [3.962, 0.571, 9.971], [1.552, 5.296, 3.084], [0.919, 3.009, 4.164], [3.136, 9.6, 8.072], [4.372, 3.715, 3.408], [6.478, 6.178, 5.582], [9.695, 0.763, 1.354], [9.006, 1.349, 9.42], [9.529, 2.382, 5.868], [6.575, 0.857, 3.433], [2.908, 4.109, 9.118], [6.71, 4.873, 3.136], [1.863, 7.834, 3.093], [2.425, 10.031, 1.456], [3.841, 5.981, 4.271], [5.251, 9.298, 1.325], [2.579, 6.454, 8.364], [8.811, 5.974, 2.001], [1.737, 2.043, 1.724], [4.389, 1.57, 1.78], [8.196, 2.627, 2.869], [6.674, 3.909, 0.892], [9.218, 4.913, 4.219], [6.587, 7.374, 2.509], [1.221, 0.668, 6.625], [6.826, 1.408, 0.871], [9.034, 3.851, 9.768], [8.997, 4.673, 6.89], [6.847, 4.263, 8.123], [3.494, 1.518, 7.048], [9.665, 7.647, 4.013], [10.314, 8.347, 0.995], [7.407, 8.57, 7.632]]}}, "run_times": ["melt and quench on the learned potential PET-MAD-S 1.6 (with VASP's single points, to correct its pressure), 6 runs (97 to 102 atoms): 6,469 to 7,012 s each on 4 vCPUs (AMD EPYC).", "r²SCAN+rVV10 relaxation in VASP, 6 runs (97 to 102 atoms): 295 to 890 s each on 16 vCPUs (AMD EPYC, Intel Xeon).", "r²SCAN response to a field in VASP, 4 runs (97 to 102 atoms): 1,087 to 1,523 s each on 16 vCPUs (AMD EPYC).", "r²SCAN+rVV10 force constants in VASP, 4 runs (97 to 102 atoms): 485 to 710 s each on 16 vCPUs (AMD EPYC, Intel Xeon).", "r²SCAN+rVV10 elastic constants in VASP, 6 runs (97 to 102 atoms): 657 to 1,324 s each on 16 vCPUs (AMD EPYC, Intel Xeon).", "HSE06 levels in VASP, 4 runs (97 to 102 atoms): 147 to 288 s each on 16 vCPUs (AMD EPYC, Intel Xeon).", "r²SCAN optical spectrum in VASP, 4 runs (97 to 102 atoms): 549 to 715 s each on 16 vCPUs (AMD EPYC, Intel Xeon)."]}